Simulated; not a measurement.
{"formula": "FeAsP", "space_group": "P2_1/c", "property": "Bader charges", "method": {"name": "r²SCAN, with Bader's analysis of the density", "program": "our DFT code", "known_error": "In our tests on over 100 crystals, our DFT code's and VASP's mean charges of an element differed by 0.01 e in the median, and by about 0.3 e at most, in perchlorates, where our DFT code's match a calculation with all the electrons."}, "notes": ["A Bader charge is not an oxidation state: in a salt it's usually smaller, and in an alloy it also counts how the atoms share the space.", "Our own script averages the atoms' charges, and gives any maximum of the density on a bond between two like atoms of a non-metal or metalloid to those atoms.", "The remaining notes are on the crystal's structure and ground state.", "r²SCAN puts the magnetic metals Cr, Fe and Co too low in energy beside many of their compounds, so one that has been made can seem unstable, most of all where that element is among its competing phases."], "structure": {"cell": {"a": 5.595, "b": 5.799, "c": 5.807, "beta": 118.77}, "sites": [["Fe", "4e", 0.2399, 0.0064, 0.4917], ["As", "4e", 0.3353, 0.6311, 0.6659], ["P", "4e", 0.1592, 0.1372, 0.8147]], "relaxed_in": "r²SCAN", "starting_structure": "a calculated one from the Alexandria database"}, "values": {"mean_charges_e": {"Fe": 0.33, "As": -0.04, "P": -0.29}, "mean_basin_volumes_Å3": {"Fe": 10.1, "As": 16.1, "P": 15.2}}, "ground_state": {"method": "r²SCAN", "program": "our DFT code", "energy_above_hull_meV_per_atom": 33, "magnetic_order": "none"}, "notes_on_the_results": {"notes": ["The remaining notes are on the crystal's structure and ground state.", "At its size, the gap in r²SCAN is typically 20 to 40% too narrow, by our tests, and can be under half the real one."]}, "run_times": {"this_property": ["Our DFT code, r²SCAN single point with Bader charges (12 atoms, 240 k-points): 44 s on 4 vCPUs (AMD EPYC)."]}}